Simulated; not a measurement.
{"formula": "BaAuF6", "space_group": "P-1", "property": "relaxed structure and formation energy", "method": {"name": "r²SCAN", "program": "our DFT code", "known_error": "On oxides and halides in our tests, it missed measured formation enthalpies by 0.07 eV per atom and volumes by 1% on average. Its competing phases and elements may have used any of our builds. Put on one zero, their energies agreed within 0.13 meV per atom in nine of ten, but about one magnetic run in fifty ended in another state."}, "notes": ["A learned potential took the relaxation's first steps, and DFT finished it. No distortion of lower symmetry was looked for, except any that an order of spins or orbitals brings, so the crystal may be unstable against one.", "The values with spin–orbit coupling rest on a further run, with no atom moved and the spins started along c. All the others leave it out. In our tests on six compounds, our DFT code and VASP differed by 0.01 eV per atom on average in the coupling's effect on the formation energy.", "The hull is built from a list of measured and predicted phases of these elements, in the same method. Most of those were relaxed by a learned potential and then loosely by DFT, which in a few left the potential's cell as it was.", "In our tests the cohesive energies of 22 transition metals missed by 0.4 eV per atom on average, and a compound carries its elements' errors in proportion.", "A label such as F1 counts that element's sites, in the structure's order.", "The formation energy is relative to bcc Ba, fcc Au and F₂ molecules.", "Our list of phases has no other structure of this formula, so none was compared.", "Its gap is called direct or indirect in the zone of the magnetic cell, which is twice as large as the crystal's primitive cell and folds its bands.", "r²SCAN can choose the wrong magnetic order, or give one to a crystal that really has none."], "caution": "Some of these results are doubtful; see the notes after them.", "values": {"formation_energy_eV_per_atom": -2.314, "energy_above_hull_meV_per_atom": 22, "cohesive_energy_eV_per_atom": 3.66, "band_gap_eV": 1.24, "gap_is_direct": false, "least_direct_gap_eV": 1.29, "density_g_per_cm3": 6.34, "volume_Å3_per_atom": 14.67, "magnetic_order": "antiferromagnetic", "kind_of_order_is_decided_in_this_method": true, "net_moment_μB_per_formula_unit": 0.0, "formation_energy_with_spin_orbit_eV_per_atom": -2.338, "band_gap_with_spin_orbit_eV": 1.17, "dimensions_of_bonding": 3, "is_polar": false, "nearest_neighbours_Å": {"Au–F": 1.94, "Ba–F": 2.72}, "neighbours": {"Ba": "12 F at 2.72 to 2.95 Å [BaF₁₂ cuboctahedron]", "Au": "6 F (4 at 1.94 and 2 at 2.16 Å)", "F1": "1 Au at 1.94 Å and 2 Ba at 2.85 and 2.95 Å", "F2": "1 Au at 1.94 Å and 2 Ba at 2.89 and 2.93 Å", "F3": "1 Au at 2.16 Å and 2 Ba at 2.72 and 2.73 Å"}, "shortest_distances_of_other_pairs_Å": {"Ba–Au": 3.7}, "lowest_mixture_of_other_formulas": [{"formula": "BaAuF7", "space_group": "P-1", "share_of_atoms": 0.562, "formation_energy_eV_per_atom": -2.17, "structure_is_from": "our own calculations"}, {"formula": "BaAu2F8", "space_group": "I-4", "share_of_atoms": 0.344, "formation_energy_eV_per_atom": -2.105, "structure_is_from": "the Materials Project"}, {"formula": "BaF2", "space_group": "Fm-3m", "share_of_atoms": 0.094, "formation_energy_eV_per_atom": -4.183, "structure_is_from": "the Materials Project"}], "energy_above_that_mixture_meV_per_atom": 22}, "structure": {"cell": {"a": 4.682, "b": 5.036, "c": 5.121, "alpha": 95.9, "beta": 98.36, "gamma": 98.04}, "sites": [["Ba", "1a", 0, 0, 0], ["Au", "1h", 0.5, 0.5, 0.5], ["F", "2i", 0.1544, 0.5599, 0.2688], ["F", "2i", 0.269, 0.1653, 0.5564], ["F", "2i", 0.4367, 0.7462, 0.851]], "relaxed_in": "r²SCAN", "before_relaxation": {"source": "a calculated one from the Open Quantum Materials Database", "space_group": "P-1", "cell": {"a": 4.623, "b": 4.9, "c": 4.972, "alpha": 95.54, "beta": 98.36, "gamma": 98.08}, "sites": [["Ba", "1a", 0, 0, 0], ["Au", "1h", 0.5, 0.5, 0.5], ["F", "2i", 0.1334, 0.5553, 0.272], ["F", "2i", 0.2744, 0.1424, 0.5571], ["F", "2i", 0.4389, 0.74, 0.8696]]}}, "notes_on_the_results": {"notes": ["Through its 12 F, Ba shares faces with 2 Au, edges with 6 Ba, and corners with 6 Au. Through its 6 F, Au shares faces with 2 Ba, and corners with 6 Ba.", "The relaxed crystal is itself among the listed phases, one from OQMD.", "Without a U, the gap in r²SCAN of a compound with moments on an open d shell can be several times too narrow."]}, "run_times": {"relaxation_and_ground_state": ["The learned potential PET-MAD, first guess at the structure, which DFT may not use (8 atoms): 14 s on 4 vCPUs (AMD EPYC).", "Our DFT code, r²SCAN single point, 9 runs (8 atoms): from 10 s (120 k-points, light settings) to 17 s (120 k-points, spin-polarised, light settings) on 4 vCPUs (AMD EPYC), summing to 2.2 min.", "Our DFT code, r²SCAN single point, 11 runs (spin-polarised): from 7 s (16 atoms, 60 k-points, light settings) to 18 s (16 atoms, 180 k-points) on 16 vCPUs (AMD EPYC), summing to 2.0 min.", "Our DFT code, r²SCAN relaxation (8 atoms, 180 k-points, spin-polarised, 8 steps): 17 s on 16 vCPUs (AMD EPYC).", "Our DFT code, r²SCAN single point with band energies, 4 runs (16 atoms, spin-polarised): from 10 s (32 k-points, bands at 15 k-points) to 50 s (180 k-points, bands at 142 k-points) on 16 vCPUs (AMD EPYC), summing to 2.0 min.", "Our DFT code, r²SCAN+SOC single point with band energies (16 atoms, 32 k-points, bands at 15 k-points): 63 s on 16 vCPUs (AMD EPYC).", "Together these used 96 vCPU-minutes."]}}